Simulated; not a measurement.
{"formula": "Na6BeS4", "space_group": "P6_3mc", "property": "electric field gradients and quadrupole couplings", "method": {"name": "r²SCAN", "program": "dft", "known_error": "In our tests on 74 crystals, 83 quadrupole couplings of various elements lay typically 10% from the measured ones, and within 25% four times in five, though small ones can be far off."}, "notes": ["The gradients are for atoms at rest. Vzz is the tensor's principal value of largest size. A coupling is the size of eQVzz/h, for the isotope's tabulated quadrupole moment Q (Stone, IAEA, INDC(NDS)-0833, 2021). A site's number counts its element's sites in the structure's order.", "The remaining notes are on the crystal's structure and ground state.", "The gap in r²SCAN is typically 20 to 30% too narrow, by our tests."], "caution": "Some of these results are doubtful; see the notes after them.", "values": {"sites": {"Na1": {"Vzz_1e21_V_per_m2": 0.88, "asymmetry": 0.98, "isotope": "23Na", "quadrupole_coupling_size_MHz": 2.21, "highest_NQR_line_MHz": 1.27}, "Na2": {"Vzz_1e21_V_per_m2": -0.57, "asymmetry": 0.23, "Vzz_axis": "at 39° to its shortest bond (to S)", "isotope": "23Na", "quadrupole_coupling_size_MHz": 1.43, "highest_NQR_line_MHz": 0.72}, "Be": {"Vzz_1e21_V_per_m2": -0.024, "asymmetry": 0.0, "isotope": "9Be", "quadrupole_coupling_size_MHz": 0.03, "highest_NQR_line_MHz": 0.015}, "S1": {"Vzz_1e21_V_per_m2": 3.15, "asymmetry": 0.0, "isotope": "33S", "quadrupole_coupling_size_MHz": 5.29, "highest_NQR_line_MHz": 2.65}, "S2": {"Vzz_1e21_V_per_m2": 4.12, "asymmetry": 0.07, "isotope": "33S", "quadrupole_coupling_size_MHz": 6.91, "highest_NQR_line_MHz": 3.46}}}, "structure": {"cell": {"a": 8.688, "c": 6.775}, "sites": [["Na", "6c", 0.147, 0.853, 0], ["Na", "6c", 0.4718, 0.5282, 0.3176], ["Be", "2b", "1/3", "2/3", 0.7082], ["S", "2b", "1/3", "2/3", 0.0288], ["S", "6c", 0.1956, 0.8044, 0.6052]], "relaxed_in": "r²SCAN", "starting_structure": "a guess, made by putting other elements into another crystal's structure, and relaxing or resizing it with learned potentials"}, "ground_state": {"method": "r²SCAN", "program": "dft", "energy_above_hull_meV_per_atom": 5, "magnetic_order": "none"}, "notes_on_the_results": {"notes": ["Where the asymmetry is near 1, Vzz's sign and axis say little."]}, "run_times": {"this_property": ["r²SCAN single point with electric field gradients (22 atoms, 150 k-points): 42 s on 4 vCPUs (Intel Xeon)."]}}